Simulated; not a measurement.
{"formula": "ScPdGa2", "space_group": "Pnma", "property": "optical response and colour of a metal", "method": {"name": "r²SCAN", "program": "dft", "known_error": "In our tests on 21 metals, its reflectance near 633 nm missed the measured one by 4 percentage points in the median, but by 19 to 28 in copper, TiN and AuAl₂, and in an earlier test by 38 in VN."}, "notes": ["The spectrum is that of independent particles, without local fields or spin–orbit coupling. The free electrons' damping isn't calculated, but taken as 0.1 eV. The transitions between bands are smeared by 0.1 eV, and their lifetimes, which would smooth peaks and dips, are left out.", "A reflectance is a flat surface's at normal incidence, and the colour is that of its mirror reflection in daylight. They and ε are means over polarisations. The film is free-standing and has that mean ε, and the sunlight is AM1.5G. The sphere is far smaller than the wavelength, and a value for a range is a mean over photon energy.", "The lowest plasmon is taken as the first energy at which ε₁ rises through zero with an ε₂ under 2, or under 5 if that zero is sharp. The strongest peak of energy loss can lie far higher. Over 8 eV ε₁ often grazes zero, so the plasmon can be many eV wide, and another zero could have counted. Its energy hasn't been tested against measurement."], "values": {"unscreened_plasma_energy_of_free_electrons_eV": 3.7, "least_unscreened_plasma_energy_over_polarisations_eV": 2.72, "polarisation_of_plasmon_and_onset": "along b", "lowest_plasmon_eV": 14.62, "interband_onset_eV": null, "reflectance_percent": {"450 nm": 53, "550 nm": 56, "633 nm": 56, "650 nm": 56}, "permittivity_at_633_nm": {"ε1": 4.2, "ε2": 27}, "interband_ε2": {"0.5 eV": 39, "0.75 eV": 33, "1 eV": 30, "1.25 eV": 24, "1.5 eV": 22, "2 eV": 26, "3 eV": 14, "5 eV": 8.9}, "colour_CIELAB": {"L*": 80, "a*": -2, "b*": 3, "C*": 3}, "sunlight_absorbed_by_an_opaque_piece_percent": 44, "daylight_through_a_10_nm_film_percent": 18, "width_of_hyperbolic_range_eV": 0.0, "absorption_of_a_small_sphere_in_water_um2_per_um3": {"400 to 700 nm": 14, "700 to 1350 nm": 4.8}, "mean_interband_ε2_from_800_to_2500_nm": 29}, "structure": {"cell": {"a": 6.561, "b": 4.069, "c": 10.024}, "sites": [["Sc", "4c", 0.2477, 0.25, 0.172], ["Pd", "4c", 0.445, 0.25, 0.8988], ["Ga", "4c", 0.0598, 0.25, 0.8427], ["Ga", "4c", 0.2786, 0.25, 0.4643]], "relaxed_in": "r²SCAN", "starting_structure": "a calculated one from the Alexandria database"}, "ground_state": {"method": "r²SCAN", "program": "dft", "energy_above_hull_meV_per_atom": 9, "magnetic_order": "none"}, "notes_on_the_results": {"notes": ["The free electrons' plasma energy is 3.70 eV (3.1 along a, 4.9 along b and 2.7 along c). The plasmon is given for light polarised along b, where the crystal conducts best. That polarisation's ε₁ first rises through zero at 1.26 eV, but with an ε₂ of 21 that is too damped to count as a plasmon. The lowest zero that is sharp, or has little loss, is the plasmon at 14.62 eV.", "Up to 8 eV, the mean ε₂ of the transitions between bands has a local peak of 27 at 1.9 eV. For light polarised along b, the ε₂ of the transitions between bands is already over 1 at 0.3 eV, the lowest energy that is looked at, so no onset is given. A clear window, in which it stays under 1 just above the plasmon, is looked for only where the plasmon lies under 5 eV.", "At 633 nm, depending on the polarisation, it reflects 54% along a, 55% along b and 59% along c, a contrast of 5 points.", "The absorption of a small sphere of it in water has no strong, clear peak between 0.5 and 5 eV, but rises to 59 μm² per μm³ by 5 eV. The sphere's plasmon needs ε₁ near −3.5 and a small ε₂.", "From 0.56 eV to 1.47 eV, ε₁ is negative for one polarisation and positive for another, and that is the widest of several such stretches. But to count as hyperbolic it has to be larger in size than ε₂ in both, and no such range is 0.05 eV wide. Within that stretch it comes nearest at 0.92 eV, where ε is 7.6 + 49i along a, −11 + 24i along b and 11 + 25i along c.", "The remaining notes are on the crystal's structure and ground state.", "The crystal lies 9 meV per atom above another structure of this formula, one built by analogy with a form of LuPdGa₂, in space group Cmcm."]}, "run_times": {"this_property": ["r²SCAN single point with independent-particle optics (16 atoms, 240 k-points, 120-point k-mesh for the optics, 232 bands, k·p interpolation between the k-points): 36 s on 16 vCPUs (AMD EPYC)."]}}